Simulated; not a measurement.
{"formula": "Na3MnRh3S8", "space_group": "R-3m", "property": "Bader charges", "method": {"name": "r²SCAN, with Bader's analysis of the density", "program": "our DFT code", "known_error": "In our tests on over 100 crystals, our DFT code's and VASP's mean charges of an element differed by 0.01 e in the median, and by about 0.3 e at most, in perchlorates, where our DFT code's match a calculation with all the electrons."}, "notes": ["A Bader charge is not an oxidation state: in a salt it's usually smaller, and in an alloy it also counts how the atoms share the space.", "Our own script averages the atoms' charges, and gives any maximum of the density on a bond between two like atoms of a non-metal or metalloid to those atoms.", "The remaining notes are on the crystal's structure and ground state.", "r²SCAN can choose the wrong magnetic order, or give one to a crystal that really has none."], "caution": "The crystal's structure or ground state is in some doubt; see the notes after the results.", "values": {"mean_charges_e": {"Na": 0.86, "Mn": 1.35, "Rh": 0.65, "S": -0.73}, "mean_basin_volumes_Å3": {"Na": 9.3, "Mn": 9.3, "Rh": 14.1, "S": 25.0}}, "structure": {"cell": {"a": 7.082, "c": 19.375}, "sites": [["Na", "9d", 0.5, 0, 0.5], ["Mn", "3a", 0, 0, 0], ["Rh", "9e", 0.5, 0, 0], ["S", "6c", 0, 0, 0.2702], ["S", "18h", 0.1656, 0.8344, 0.0638]], "relaxed_in": "r²SCAN", "starting_structure": "a calculated one from the Alexandria database"}, "ground_state": {"method": "r²SCAN", "program": "our DFT code", "energy_above_hull_meV_per_atom": 13, "magnetic_order": "antiferromagnetic"}, "notes_on_the_results": {"notes": ["The remaining notes are on the crystal's structure and ground state.", "A non-collinear magnetic order, of which none was calculated, is likely to be lower.", "Without a U, the gap in r²SCAN of a compound with moments on an open d shell can be several times too narrow."]}, "run_times": {"this_property": ["Our DFT code, r²SCAN single point with Bader charges (30 atoms, 100 k-points, spin-polarised): 66 s on 16 vCPUs (Intel Xeon)."]}}